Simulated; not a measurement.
{"formula": "AuIrS2", "space_group": "C2/c", "property": "orbital make-up of the electronic states", "method": {"name": "r²SCAN, with Löwdin's projections of the states", "program": "our DFT code", "known_error": "In our tests on 61 crystals, our DFT code and VASP agreed within 0.05 eV on a centre and 1 point on a share nine times in ten, but another choice of orbitals often changes a share by 10 to 60% of itself, and typically moves a centre by 0.1 eV, or by 0.3 for an early metal's d and 0.7 for a metal's p."}, "notes": ["Our DFT code projects the states on free atoms' orbitals, made orthogonal by Löwdin's method, and our own script averages over energy, so counts and shares are approximate.", "A shell's centre is the mean energy of the middle 80% of its filled states, over all its element's atoms, and its marks are the means around their 10% and 90% points. Its count includes its share of the bonds, so a formally empty shell has one too.", "Energies are from the valence-band top, and states are counted down to −12 eV, or −17 for S 3p. A shell may have gaps between its marks, so its centre is a mean and needn't be a level. Weight in a distant band can pull a mark far out, and the centre too.", "The shares of the highest filled and the lowest empty state are means over any states that are degenerate with them. Those within 0.3 eV can differ, since a flatter band nearby can outweigh that state.", "The rest of the states lies in shells that aren't named, such as most elements' outer s, or in no orbital, as between the atoms. Most metals' empty p shells aren't projected on, so their neighbours' counts and shares take in part of that weight.", "These states are calculated without spin–orbit coupling, which would split Au 5d and Ir 5d."], "structure": {"cell": {"a": 14.02, "b": 3.579, "c": 6.227, "beta": 107.12}, "sites": [["Au", "4a", 0, 0, 0], ["Ir", "4c", 0.25, 0.25, 0], ["S", "8f", 0.1629, 0.2378, 0.611]], "relaxed_in": "r²SCAN", "starting_structure": "a calculated one from the Alexandria database"}, "values": {"filled_shells": {"Au 5d": {"electrons_per_atom": 9.6, "centre_eV": -3.49, "lower_mark_eV": -5.4, "upper_mark_eV": -2.1}, "Ir 5d": {"electrons_per_atom": 7.6, "centre_eV": -2.95, "lower_mark_eV": -6.3, "upper_mark_eV": -0.9}, "S 3p": {"electrons_per_atom": 4.4, "centre_eV": -4.67, "lower_mark_eV": -7.3, "upper_mark_eV": -1.2}}, "shares_within_0.3_eV_of_the_valence_band_top_percent": {"S 3p": 29, "Au 5d": 28, "Ir 5d": 28, "the rest": 16}, "shares_within_0.3_eV_of_the_conduction_band_bottom_percent": {"Ir 5d": 43, "S 3p": 19, "Au 5d": 6, "the rest": 32}, "shares_of_the_highest_filled_state_percent": {"S 3p": 31, "Au 5d": 30, "Ir 5d": 26, "the rest": 14}, "shares_of_the_lowest_empty_state_percent": {"Ir 5d": 46, "S 3p": 12, "Au 5d": 6, "the rest": 36}}, "ground_state": {"method": "r²SCAN", "program": "our DFT code", "energy_above_hull_meV_per_atom": 80, "magnetic_order": "none"}, "notes_on_the_results": {"notes": ["The remaining notes are on the crystal's structure and ground state.", "The crystal lies 80 meV per atom above another structure of this formula, one from OQMD in space group R-3m.", "At its size, the gap in r²SCAN is typically 20 to 40% too narrow, by our tests, and can be under half the real one."]}, "run_times": {"this_property": ["Our DFT code, r²SCAN single point with density of states (8 atoms, 405 k-points, 2,560-point k-mesh for the density of states): 44 s on 16 vCPUs (Intel Xeon)."]}}